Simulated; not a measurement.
{"formula": "Bi2Se3", "space_group": "R-3m", "property": "the elastic constants, and the bulk, shear and Young's moduli, in a hybrid", "method": {"name": "small strains in a hybrid, starting from the crystal as relaxed in B3LYP", "program": "dft", "run_in": "B3LYP", "as_run": ["The DFT code strained the relaxed crystal in B3LYP. Its stresses are corrected for a coarse k-mesh by runs of r²SCAN."], "by_quantity": ["elastic constant C₁₁, elastic constant C₁₂, elastic constant C₁₃, elastic constant C₃₃, elastic constant C₄₄, elastic constant C₆₆: B3LYP; from a calculation that gave no moduli"], "in_general": "The crystal is strained slightly along each independent direction, in the hybrid that relaxed it and its own magnetic order. Each cell's atoms are relaxed on a coarse k-mesh, and r²SCAN's change of stress on a fine one corrects for that, except in a magnetic or correlated insulator, or where a strain nearly closes r²SCAN's gap. The moduli are Hill's means at 0 K. The DFT code relaxes the crystal and each strained cell's atoms, and gives the stresses. Our own scripts combine them and fit the constants."}, "notes": ["The DFT code strained the relaxed crystal in B3LYP. Its stresses are corrected for a coarse k-mesh by runs of r²SCAN."], "caution": "Some of these results are doubtful; see the notes after them.", "structure": {"cell": {"a": 4.238, "c": 43.194}, "sites": [["Bi", "6c", 0, 0, 0.3791], ["Se", "3a", 0, 0, 0], ["Se", "6c", 0, 0, 0.2522]], "relaxed_in": "B3LYP", "starting_structure": "a measured one from the Crystallography Open Database"}, "values": {"bulk_modulus_in_GPa": null, "shear_modulus_in_GPa": null, "Young's_modulus_in_GPa": null}, "notes_on_the_results": {"notes": ["Elastic constants in GPa (atoms relaxed under strains of about 1%, x along a and y in the plane of a and b): C₁₁ = 48.8, C₁₂ = 12.1, C₁₃ = 0.3, C₃₃ = 0.3, C₄₄ = 0.1, C₁₄ = −0.1.", "Hill's mean would give a bulk modulus of 7.0 GPa and a shear modulus of 4.8 GPa. Those may be far off, and don't count as results, since the strain ε₃ costs too little to tell whether the crystal is mechanically stable."], "on_the_method": {"caveats": ["Its layers, chains or molecules are all but unbound in this functional, so its volume probably depends on where the relaxation stopped."]}}, "run_times": {"this_calculation": ["r²SCAN relaxation in a fixed cell for the elastic constants, 5 runs (5 atoms, 100 k-points): from 14 s (4 steps) to 33 s (6 steps) on 4 vCPUs (AMD EPYC), summing to 2.3 min.", "B3LYP relaxation in a fixed cell for the elastic constants, 4 runs (5 atoms, 25 k-points): from 38 s (3 steps) to 94 s (5 steps) on 16 vCPUs (AMD EPYC), summing to 4.4 min.", "r²SCAN single point for the elastic constants, 8 runs (5 atoms): from 2 s (25 k-points) to 8 s (100 k-points) on 4 vCPUs (AMD EPYC), summing to 32 s.", "Together these used 82 vCPU-minutes."]}}